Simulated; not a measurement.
{"formula": "ScHfNi2Sn2", "space_group": "P3m1", "property": "relaxed structure and formation energy", "method": {"name": "r²SCAN", "program": "dft", "known_error": "On alloys and other crystals with few anions or none in our tests, it missed measured formation enthalpies by 0.05 eV per atom and volumes by 1.5% on average. Its competing phases and elements may have used any of our builds. Put on one zero, their energies agreed within 0.13 meV per atom in nine of ten, but about one magnetic run in fifty ended in another state."}, "notes": ["A learned potential took the relaxation's first steps, and DFT finished it. No distortion of lower symmetry was looked for, except any that an order of spins or orbitals brings, so the crystal may be unstable against one.", "The values with spin–orbit coupling rest on a further run, with no atom moved. All the others leave it out.", "The hull is built from a list of measured and predicted phases of these elements, in the same method. Most of those were relaxed by a learned potential and then loosely by DFT, which in a few left the potential's cell as it was.", "In our tests the cohesive energies of 22 transition metals missed by 0.4 eV per atom on average, and a compound carries its elements' errors in proportion.", "The states at the Fermi level are averaged over about 0.1 eV.", "A label such as Ni1 counts that element's sites, in the structure's order.", "Our list of phases has no other structure of this formula, so none was compared.", "r²SCAN puts grey tin, the reference for Sn, about 0.1 eV per atom too far below white tin, the metal (against the real difference in Mehl et al., arXiv:2010.07168). So a metal's formation energy can be about 0.1 eV too high for each Sn atom, as our fit to measured intermetallics also finds, with a wide scatter. That changes its energy above the hull only where elemental Sn is a competing phase."], "structure": {"cell": {"a": 4.287, "c": 6.85}, "sites": [["Sc", "1a", 0, 0, 0], ["Hf", "1a", 0, 0, 0.4997], ["Ni", "1b", "1/3", "2/3", 0.1632], ["Ni", "1c", "2/3", "1/3", 0.6481], ["Sn", "1b", "1/3", "2/3", 0.7658], ["Sn", "1c", "2/3", "1/3", 0.2617]], "relaxed_in": "r²SCAN", "before_relaxation": {"source": "a calculated one from the Open Quantum Materials Database", "space_group": "P3m1", "cell": {"a": 4.329, "c": 6.768}, "sites": [["Sc", "1a", 0, 0, 0], ["Hf", "1a", 0, 0, 0.4997], ["Ni", "1b", "1/3", "2/3", 0.1705], ["Ni", "1c", "2/3", "1/3", 0.6535], ["Sn", "1b", "1/3", "2/3", 0.766], ["Sn", "1c", "2/3", "1/3", 0.2599]]}}, "values": {"formation_energy_eV_per_atom": -0.592, "energy_above_hull_meV_per_atom": 72, "cohesive_energy_eV_per_atom": 4.96, "band_gap_eV": 0.0, "states_at_fermi_level_per_eV_per_atom": 0.65, "unenhanced_sommerfeld_coefficient_mJ_per_K2_per_mol_of_atoms": 1.53, "density_g_per_cm3": 8.81, "volume_Å3_per_atom": 18.17, "magnetic_order": "none", "formation_energy_with_spin_orbit_eV_per_atom": -0.592, "band_gap_with_spin_orbit_eV": 0.0, "states_at_fermi_level_with_spin_orbit_per_eV_per_atom": 0.65, "dimensions_of_bonding": 3, "is_polar": true, "nearest_neighbours_Å": {"Ni–Sn": 2.57, "Hf–Ni": 2.68, "Sc–Ni": 2.72}, "neighbours": {"Sc": "6 Ni (3 at 2.72 and 3 at 3.46 Å), 6 Sn (3 at 2.95 and 3 at 3.06 Å) and 2 Hf at 3.42 and 3.43 Å", "Hf": "6 Ni (3 at 2.68 and 3 at 3.38 Å), 6 Sn (3 at 2.96 and 3 at 3.07 Å) and 2 Sc at 3.42 and 3.43 Å", "Ni1": "4 Sn (3 at 2.57 and 1 at 2.72 Å), 3 Sc at 2.72 Å and 3 Hf at 3.38 Å", "Ni2": "4 Sn (3 at 2.60 and 1 at 2.65 Å), 3 Hf at 2.68 Å and 3 Sc at 3.46 Å", "Sn1": "4 Ni (3 at 2.60 and 1 at 2.72 Å), 3 Sc at 2.95 Å and 3 Hf at 3.07 Å", "Sn2": "4 Ni (3 at 2.57 and 1 at 2.65 Å), 3 Hf at 2.96 Å and 3 Sc at 3.06 Å"}, "lowest_mixture_of_other_formulas": [{"formula": "HfNiSn", "space_group": "F-43m", "share_of_atoms": 0.5, "formation_energy_eV_per_atom": -0.681, "structure_is_from": "the Materials Project"}, {"formula": "ScNiSn", "space_group": "Pnma", "share_of_atoms": 0.5, "formation_energy_eV_per_atom": -0.647, "structure_is_from": "the Materials Project"}], "energy_above_that_mixture_meV_per_atom": 72}, "notes_on_the_results": {"notes": ["The formation energy is relative to hcp Sc (ferromagnetic in r²SCAN, unlike the real metal; the moments lower that metal by about 40 meV per Sc atom), hcp Hf, ferromagnetic fcc Ni and grey Sn.", "No lower state came from starting with parallel or opposed spins."]}, "run_times": {"relaxation_and_ground_state": ["The learned potential PET-OMat, first guess at the structure, which DFT may not use (6 atoms): 9 s on 4 vCPUs (Intel Xeon).", "r²SCAN single point, 10 runs: from 6 s (6 atoms, 384 k-points, light settings) to 35 s (12 atoms, 192 k-points, spin-polarised, light settings) on 4 vCPUs, summing to 2.6 min.", "r²SCAN single point, 2 runs (12 atoms, 160 k-points, spin-polarised, light settings): 16 s each on 16 vCPUs (AMD EPYC).", "r²SCAN relaxation (6 atoms, 450 k-points, 5 steps): 14 s on 4 vCPUs (AMD EPYC).", "r²SCAN single point with band energies (6 atoms, 450 k-points, bands at 254 k-points): 21 s on 4 vCPUs (AMD EPYC).", "r²SCAN single point with density of states (6 atoms, 240 k-points, 1,920-point k-mesh for the density of states): 23 s on 4 vCPUs (Intel Xeon).", "r²SCAN+SOC single point with density of states (6 atoms, 240 k-points, 1,920-point k-mesh for the density of states): 17 s on 16 vCPUs (AMD EPYC).", "Together these used 28 vCPU-minutes."]}}